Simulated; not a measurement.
{"formula": "C8H8N6O3", "space_group": "P-1", "property": "Bader charges", "method": {"name": "r²SCAN+rVV10, with Bader's analysis of the density", "program": "our DFT code", "known_error": "In our tests on over 100 crystals, our DFT code's and VASP's mean charges of an element differed by 0.01 e in the median, and by about 0.3 e at most, in perchlorates, where our DFT code's match a calculation with all the electrons."}, "notes": ["Sites are numbered by element in the order of the structure's list, and are given only where an element's atoms differ by 0.05 e or more.", "A Bader charge is not an oxidation state: in a salt it's usually smaller, and in an alloy it also counts how the atoms share the space.", "Our own script averages the atoms' charges, and gives any maximum of the density on a bond between two like atoms of a non-metal or metalloid to those atoms.", "The remaining notes are on the crystal's structure and ground state.", "In a crystal of molecules, the gap in r²SCAN+rVV10 was typically 35 to 45% narrower than by G₀W₀ in our tests."], "structure": {"cell": {"a": 5.518, "b": 6.792, "c": 12.614, "alpha": 94.34, "beta": 96.3, "gamma": 100.66}, "sites": [["C", "2i", 0.0061, 0.2958, 0.0942], ["C", "2i", 0.0498, 0.7693, 0.5215], ["C", "2i", 0.118, 0.7826, 0.7109], ["C", "2i", 0.1691, 0.3701, 0.1803], ["C", "2i", 0.2087, 0.8391, 0.6184], ["C", "2i", 0.2474, 0.8297, 0.9053], ["C", "2i", 0.2501, 0.3901, 0.3797], ["C", "2i", 0.4836, 0.967, 0.7511], ["H", "2i", -0.0168, 0.7464, 0.3603], ["H", "2i", 0.0606, 0.3253, 0.0162], ["H", "2i", 0.278, 0.8918, 0.4161], ["H", "2i", 0.2621, 0.9771, 0.95], ["H", "2i", 0.3501, 0.4627, 0.178], ["H", "2i", 0.3904, 0.7551, 0.9423], ["H", "2i", 0.3508, 0.9498, 0.2002], ["H", "2i", 0.4327, 0.4813, 0.3769], ["O", "2i", 0.0158, 0.1846, 0.8264], ["O", "2i", 0.2581, 0.3932, 0.7436], ["O", "2i", 0.378, 0.3369, 0.9064], ["N", "2i", 0.1087, 0.808, 0.426], ["N", "2i", 0.1077, 0.3303, 0.2837], ["N", "2i", 0.1793, 0.3449, 0.4719], ["N", "2i", 0.2172, 0.3046, 0.8262], ["N", "2i", 0.2891, 0.8604, 0.7947], ["N", "2i", 0.4425, 0.957, 0.6455]], "relaxed_in": "r²SCAN+rVV10", "starting_structure": "a measured one from the Crystallography Open Database"}, "values": {"mean_charges_e": {"C": 0.69, "H": 0.24, "O": -0.59, "N": -0.95}, "charges_of_unlike_sites_e": {"C1": 0.0, "C2": 1.18, "C3": 1.01, "C4": 0.27, "C5": 0.54, "C6": 0.34, "C7": 1.18, "C8": 1.04, "H1": 0.52, "H2": 0.14, "H3": 0.51, "H4": 0.1, "H5": 0.19, "H6": 0.11, "H7": 0.19, "H8": 0.17, "N1": -1.34, "N2": -1.42, "N3": -1.27, "N4": 0.87, "N5": -1.33, "N6": -1.23}, "mean_basin_volumes_Å3": {"C": 8.4, "H": 4.8, "O": 15.9, "N": 12.6}}, "ground_state": {"method": "r²SCAN+rVV10", "program": "our DFT code", "energy_above_hull_meV_per_atom": 353, "magnetic_order": "none"}, "run_times": {"this_property": ["Our DFT code, r²SCAN+rVV10 single point with Bader charges (50 atoms, 96 k-points): 54 s on 16 vCPUs (Intel Xeon)."]}}